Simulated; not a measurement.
{"pair": "C–Bi", "atomic_numbers": [6, 83], "series": ["Short-range repulsion between C and another atom", "Short-range repulsion between Bi and another atom"], "about": "The energy of two neutral atoms as they're pushed together, over that of the separate atoms in the same method. It sets how an ion scatters and slows in plasma etching, sputtering and implantation. Each value is that of the lowest electronic state found with the nuclei at rest. A real collision can be too fast to stay in that state, and can eject electrons, and in a solid the neighbours change the last few eV.", "method": "All-electron calculations in PySCF, spin-unrestricted, with scalar relativity (spin-free X2C), Gaussian nuclei, density fitting and no spin–orbit coupling. The basis is Dyall's uncontracted all-electron triple-zeta one, to which we added even-tempered diffuse functions, and d and f functions in its gaps. It has no counterpoise correction. Of the functionals, r²SCAN is the main one, and only ωB97M-V has a term for dispersion.", "search": "At each distance r²SCAN searched the spins and the numbers of filled σ, π, δ and φ orbitals, in the like double-zeta basis, with real orbitals and the symmetry C2v. It moved one electron at a time, tried the neighbouring distances' configurations and orbitals, and tried opposite spins on the two atoms. The other methods ranked up to twelve of its configurations within 2 eV of its lowest, in that basis. Its own lowest few and each of theirs were then run in the triple-zeta basis, where each method gives its lowest. They all start from r²SCAN's orbitals, so they can miss a state that it puts higher or lacks, as where Hartree–Fock would part the two spins further, or slide into another of the same symmetry. No solution's stability was tested, so one may be a saddle point, and too high. For each free atom, up to eight within 2 eV were run in every method. A d-block atom was also run from every high-spin filling of its s and d orbitals, and of their hybrids. Under about 100 eV, Hartree–Fock then made a like search of its own for the pair, and gives the lower of its two results. MP2 and CCSD(T) weren't run on that search's states.", "correlated_methods": "CCSD(T) is unrestricted MP2 in the triple-zeta basis, plus the difference between CCSD(T) and MP2 in the double-zeta one, without its highest empty orbitals. For the pair it's the lowest over the configurations that are lowest in r²SCAN, ωB97M-V or MP2. A run with an amplitude over 0.6 has broken down, and isn't counted, for the pair or for an atom. CCSD(T) also needs the same Hartree–Fock determinant in both bases. So under 100 eV it isn't given where a jump in the difference between their MP2 correlation energies suggests otherwise, as at about 0.2% of points. MP2 and CCSD(T) correlate the outer 25 of the 89 electrons, and are given only at distances where a gap still lies between those and the rest. In MP2 tests of four heavy pairs that freeze shallow shells, that raised the repulsion by up to 4% at 20 to 110 eV, and by up to 16% at a few eV.", "formulas": "ZBL, Kr–C and Molière aren't calculations of this pair. They're the general screened Coulomb formulas that simulators of sputtering and implantation use, with the last two on Firsov's screening length, as in SDTrimSP's manual (Mutzke et al., report IPP 2019-02).", "numerical_checks": "A sample of 89 pairs was searched again, about twice as widely. Atoms with open d shells are the hardest to search, and there is one such atom in 39 of those pairs, and two in 14. Of the sample's 1845 distances, the second search was over 0.05 eV lower at 5 (at worst by 0.08 eV, for Mg–La at 2.2 Å, or 4% of its energy of 2.11 eV), and the first at 4 (at worst by 0.12 eV, for Br–Zr at 2 Å, or 7.1% of its energy of -1.67 eV). At 24 test geometries of 12 pairs, a much finer grid, exact integrals on the same density, and dropping fewer nearly dependent functions each moved r²SCAN's repulsion by at most 0.004 eV, and at most 0.7%.", "lab_check": "This sort of pair hasn't been checked against measurements, which we have only for pairs of noble gases. Pairs of noble gases missed our check against 26 curves of 14 pairs, which were fitted to the scattering of fast beams between 1954 and 1974, and mostly come from one review (Leonas, Sov. Phys. Usp. 15, 266 (1973)). At the middles of those curves, from 0.4 to 78 eV, r²SCAN's closest approach is off by a mean 5.4% (the mark was 5%, the signed mean is +3.7% and the worst 13%), CCSD(T)'s by 5.4% and the ZBL formula's by 9.7%. In its changes between pairs, of a mean 0.61 Å, r²SCAN is off by 21% (the mark was a third), with the right sign in 219 of the 222 over 0.1 Å.", "doubts": ["All the methods lack spin–orbit coupling, which is strong in Bi. In rough tests of six pairs with W, Pt, Pb or Bi (smeared r²SCAN without spin, in the double-zeta basis), it raised the repulsion by 8 to 48% at 2 to 5 eV, and moved it by up to 5% near 35 eV, and by at most 0.6% over 200 eV. So the last few eV are probably too low, and the free atom's spin needn't be the real one's."], "free_atoms_in_r²SCAN": {"C": {"spin": 2, "highest_filled_level_eV": -6.57}, "Bi": {"spin": 3, "highest_filled_level_eV": -5.56}}, "energies_eV": [{"distance_Å": 0.2, "r²SCAN": 7900.5, "LDA": 7891.5, "PBE0": 7898.2, "ωB97M-V": 7899.6, "Hartree–Fock": 7902.2, "ZBL": 8813.5, "Kr–C": 8147.5, "Molière": 7957.4}, {"distance_Å": 0.25, "r²SCAN": 4934.9, "LDA": 4925.5, "PBE0": 4933.4, "ωB97M-V": 4935.2, "Hartree–Fock": 4940.4, "ZBL": 5427.3, "Kr–C": 5009.0, "Molière": 5025.9}, {"distance_Å": 0.3, "r²SCAN": 3236.9, "LDA": 3228.8, "PBE0": 3235.8, "ωB97M-V": 3237.1, "Hartree–Fock": 3242.1, "MP2": 3238.1, "CCSD(T)": 3238.7, "ZBL": 3537.9, "Kr–C": 3260.4, "Molière": 3391.9}, {"distance_Å": 0.35, "r²SCAN": 2196.5, "LDA": 2189.5, "PBE0": 2195.5, "ωB97M-V": 2196.4, "Hartree–Fock": 2200.6, "MP2": 2197.0, "CCSD(T)": 2197.4, "ZBL": 2405.8, "Kr–C": 2210.3, "Molière": 2395.3}, {"distance_Å": 0.4, "r²SCAN": 1546.2, "LDA": 1539.8, "PBE0": 1545.3, "ωB97M-V": 1546.0, "Hartree–Fock": 1550.1, "MP2": 1546.6, "CCSD(T)": 1547.1, "ZBL": 1691.0, "Kr–C": 1545.8, "Molière": 1746.2}, {"distance_Å": 0.45, "r²SCAN": 1121.8, "LDA": 1115.8, "PBE0": 1121.0, "ωB97M-V": 1121.8, "Hartree–Fock": 1125.8, "MP2": 1122.4, "CCSD(T)": 1122.9, "ZBL": 1220.6, "Kr–C": 1108.5, "Molière": 1302.5}, {"distance_Å": 0.5, "r²SCAN": 830.7, "LDA": 825.0, "PBE0": 830.0, "ωB97M-V": 830.7, "Hartree–Fock": 834.7, "MP2": 831.4, "CCSD(T)": 831.8, "ZBL": 900.6, "Kr–C": 811.5, "Molière": 988.1}, {"distance_Å": 0.6, "r²SCAN": 471.9, "LDA": 466.8, "PBE0": 471.1, "ωB97M-V": 471.8, "Hartree–Fock": 475.4, "MP2": 472.2, "CCSD(T)": 472.7, "ZBL": 516.1, "Kr–C": 457.3, "Molière": 589.3}, {"distance_Å": 0.7, "r²SCAN": 278.2, "LDA": 273.9, "PBE0": 277.5, "ωB97M-V": 278.0, "Hartree–Fock": 281.5, "MP2": 278.1, "CCSD(T)": 278.7, "ZBL": 311.6, "Kr–C": 271.4, "Molière": 363.1}, {"distance_Å": 0.8, "r²SCAN": 170.1, "LDA": 166.3, "PBE0": 169.6, "ωB97M-V": 170.0, "Hartree–Fock": 173.5, "MP2": 169.9, "CCSD(T)": 170.5, "ZBL": 195.5, "Kr–C": 167.5, "Molière": 228.8}, {"distance_Å": 0.9, "r²SCAN": 106.6, "LDA": 103.3, "PBE0": 106.2, "ωB97M-V": 106.5, "Hartree–Fock": 110.5, "MP2": 106.2, "CCSD(T)": 107.0, "ZBL": 126.4, "Kr–C": 106.5, "Molière": 146.5}, {"distance_Å": 1.0, "r²SCAN": 67.53, "LDA": 64.55, "PBE0": 67.2, "ωB97M-V": 67.48, "Hartree–Fock": 71.52, "MP2": 67.05, "CCSD(T)": 67.9, "ZBL": 83.75, "Kr–C": 69.19, "Molière": 95.04}, {"distance_Å": 1.1, "r²SCAN": 42.46, "LDA": 39.75, "PBE0": 42.19, "ωB97M-V": 42.43, "Hartree–Fock": 46.44, "MP2": 41.93, "CCSD(T)": 42.75, "ZBL": 56.63, "Kr–C": 45.73, "Molière": 62.28}, {"distance_Å": 1.2, "r²SCAN": 25.91, "LDA": 23.46, "PBE0": 25.7, "ωB97M-V": 25.93, "Hartree–Fock": 29.8, "MP2": 25.43, "CCSD(T)": 26.14, "ZBL": 38.99, "Kr–C": 30.63, "Molière": 41.15}, {"distance_Å": 1.3, "r²SCAN": 14.91, "LDA": 12.68, "PBE0": 14.75, "ωB97M-V": 14.97, "Hartree–Fock": 18.64, "MP2": 14.55, "CCSD(T)": 15.09, "ZBL": 27.29, "Kr–C": 20.72, "Molière": 27.38}, {"distance_Å": 1.4, "r²SCAN": 7.65, "LDA": 5.623, "PBE0": 7.537, "ωB97M-V": 7.765, "Hartree–Fock": 11.19, "MP2": 7.523, "CCSD(T)": 7.816, "ZBL": 19.38, "Kr–C": 14.14, "Molière": 18.32}, {"distance_Å": 1.5, "r²SCAN": 2.97, "LDA": 1.1, "PBE0": 2.896, "ωB97M-V": 3.123, "Hartree–Fock": 6.301, "MP2": 3.193, "CCSD(T)": 3.139, "ZBL": 13.95, "Kr–C": 9.711, "Molière": 12.33}, {"distance_Å": 1.6, "r²SCAN": 0.06, "LDA": -1.691, "PBE0": 0.021, "ωB97M-V": 0.25, "Hartree–Fock": 3.154, "MP2": 0.634, "CCSD(T)": 0.239, "ZBL": 10.17, "Kr–C": 6.707, "Molière": 8.331}, {"distance_Å": 1.8, "r²SCAN": -2.538, "LDA": -4.137, "PBE0": -2.514, "ωB97M-V": -2.276, "Hartree–Fock": -0.003, "MP2": -1.622, "CCSD(T)": -2.343, "ZBL": 5.595, "Kr–C": 3.242, "Molière": 3.848}, {"distance_Å": 2.0, "r²SCAN": -2.978, "LDA": -4.429, "PBE0": -2.894, "ωB97M-V": -2.665, "Hartree–Fock": -0.971, "MP2": -2.559, "CCSD(T)": -2.725, "ZBL": 3.199, "Kr–C": 1.589, "Molière": 1.799}], "closest_approach": {"about": "The turning point of a head-on collision with that energy in the centre-of-mass frame, by interpolating each method's energies.", "values": [{"energy_eV": 1, "distance_Å": {"r²SCAN": 1.561, "LDA": 1.503, "PBE0": 1.559, "ωB97M-V": 1.567, "Hartree–Fock": 1.709, "MP2": 1.581, "CCSD(T)": 1.567, "ZBL": 2.455, "Kr–C": 2.131, "Molière": 2.156}, "formulas'_errors_in_%_of_r²SCAN's_distance": {"ZBL": 57.3, "Kr–C": 36.6, "Molière": 38.2}, "of_the_methods_but_Hartree–Fock": {"spread_in_%_of_r²SCAN's_distance": 5.0, "against_ZBL": "all stop the atoms closer together"}}, {"energy_eV": 3, "distance_Å": {"r²SCAN": 1.499, "LDA": 1.452, "PBE0": 1.497, "ωB97M-V": 1.503, "Hartree–Fock": 1.606, "MP2": 1.506, "CCSD(T)": 1.504, "ZBL": 2.024, "Kr–C": 1.822, "Molière": 1.865}, "formulas'_errors_in_%_of_r²SCAN's_distance": {"ZBL": 35.0, "Kr–C": 21.5, "Molière": 24.4}, "of_the_methods_but_Hartree–Fock": {"spread_in_%_of_r²SCAN's_distance": 3.6, "against_ZBL": "all stop the atoms closer together"}}, {"energy_eV": 10, "distance_Å": {"r²SCAN": 1.363, "LDA": 1.333, "PBE0": 1.361, "ωB97M-V": 1.364, "Hartree–Fock": 1.421, "MP2": 1.359, "CCSD(T)": 1.365, "ZBL": 1.606, "Kr–C": 1.492, "Molière": 1.553}, "formulas'_errors_in_%_of_r²SCAN's_distance": {"ZBL": 17.8, "Kr–C": 9.5, "Molière": 14.0}, "of_the_methods_but_Hartree–Fock": {"spread_in_%_of_r²SCAN's_distance": 2.4, "against_ZBL": "all stop the atoms closer together"}}, {"energy_eV": 30, "distance_Å": {"r²SCAN": 1.171, "LDA": 1.155, "PBE0": 1.17, "ωB97M-V": 1.171, "Hartree–Fock": 1.199, "MP2": 1.168, "CCSD(T)": 1.173, "ZBL": 1.273, "Kr–C": 1.205, "Molière": 1.277}, "formulas'_errors_in_%_of_r²SCAN's_distance": {"ZBL": 8.7, "Kr–C": 2.9, "Molière": 9.1}, "of_the_methods_but_Hartree–Fock": {"spread_in_%_of_r²SCAN's_distance": 1.5, "against_ZBL": "all stop the atoms closer together"}}, {"energy_eV": 100, "distance_Å": {"r²SCAN": 0.914, "LDA": 0.907, "PBE0": 0.913, "ωB97M-V": 0.914, "Hartree–Fock": 0.923, "MP2": 0.913, "CCSD(T)": 0.915, "ZBL": 0.956, "Kr–C": 0.914, "Molière": 0.988}, "formulas'_errors_in_%_of_r²SCAN's_distance": {"ZBL": 4.6, "Kr–C": 0.0, "Molière": 8.1}, "of_the_methods_but_Hartree–Fock": {"spread_in_%_of_r²SCAN's_distance": 0.9, "against_ZBL": "all stop the atoms closer together"}}, {"energy_eV": 300, "distance_Å": {"r²SCAN": 0.685, "LDA": 0.682, "PBE0": 0.685, "ωB97M-V": 0.685, "Hartree–Fock": 0.687, "MP2": 0.685, "CCSD(T)": 0.686, "ZBL": 0.708, "Kr–C": 0.68, "Molière": 0.741}, "formulas'_errors_in_%_of_r²SCAN's_distance": {"ZBL": 3.3, "Kr–C": -0.7, "Molière": 8.1}, "of_the_methods_but_Hartree–Fock": {"spread_in_%_of_r²SCAN's_distance": 0.5, "against_ZBL": "all stop the atoms closer together"}}, {"energy_eV": 1000, "distance_Å": {"r²SCAN": 0.4688, "LDA": 0.4679, "PBE0": 0.4687, "ωB97M-V": 0.4688, "Hartree–Fock": 0.4695, "MP2": 0.469, "CCSD(T)": 0.469, "ZBL": 0.4824, "Kr–C": 0.4662, "Molière": 0.4978}, "formulas'_errors_in_%_of_r²SCAN's_distance": {"ZBL": 2.9, "Kr–C": -0.6, "Molière": 6.2}, "of_the_methods_but_Hartree–Fock": {"spread_in_%_of_r²SCAN's_distance": 0.2, "against_ZBL": "all stop the atoms closer together"}}, {"energy_eV": 3000, "distance_Å": {"r²SCAN": 0.3095, "LDA": 0.3092, "PBE0": 0.3094, "ωB97M-V": 0.3095, "Hartree–Fock": 0.3097, "MP2": 0.3094, "CCSD(T)": 0.3094, "ZBL": 0.3208, "Kr–C": 0.3103, "Molière": 0.317}, "formulas'_errors_in_%_of_r²SCAN's_distance": {"ZBL": 3.7, "Kr–C": 0.3, "Molière": 2.4}, "of_the_methods_but_Hartree–Fock": {"spread_in_%_of_r²SCAN's_distance": 0.1, "against_ZBL": "all stop the atoms closer together"}}]}, "momentum_transfer_cross_section": {"about": "The classical scattering integral of 1 − cos θ over the impact area, at that energy in the centre-of-mass frame, by our own quadrature. A calculated curve counts only where it's positive, so the pair's attraction is left out. The nuclear stopping is the energy that the moving atom loses to one at rest, integrated over the impact area, and so is that area times half its loss in a head-on collision. It's for the elements' mean masses, and leaves out electronic stopping.", "values": [{"energy_eV": 100, "area_Å²": {"r²SCAN": 3.14, "LDA": 3.08, "PBE0": 3.13, "ωB97M-V": 3.13, "Hartree–Fock": 3.21, "MP2": 3.12, "CCSD(T)": 3.14, "ZBL": 3.43, "Kr–C": 3.13, "Molière": 3.61}, "formulas'_errors_in_%_of_r²SCAN's_area": {"ZBL": 9.5, "Kr–C": -0.1, "Molière": 15.2}, "nuclear_stopping": {"C on Bi": {"energy_in_the_laboratory_eV": 106, "eV_Å²": {"r²SCAN": 34.1, "ZBL": 37.3}}, "Bi on C": {"energy_in_the_laboratory_eV": 1840, "eV_Å²": {"r²SCAN": 593.0, "ZBL": 650.0}}}}, {"energy_eV": 300, "area_Å²": {"r²SCAN": 1.83, "LDA": 1.81, "PBE0": 1.83, "ωB97M-V": 1.83, "Hartree–Fock": 1.84, "MP2": 1.83, "CCSD(T)": 1.83, "ZBL": 1.95, "Kr–C": 1.79, "Molière": 2.12}, "formulas'_errors_in_%_of_r²SCAN's_area": {"ZBL": 6.5, "Kr–C": -1.9, "Molière": 16.2}, "nuclear_stopping": {"C on Bi": {"energy_in_the_laboratory_eV": 317, "eV_Å²": {"r²SCAN": 59.6, "ZBL": 63.5}}, "Bi on C": {"energy_in_the_laboratory_eV": 5520, "eV_Å²": {"r²SCAN": 1040.0, "ZBL": 1110.0}}}}, {"energy_eV": 1000, "area_Å²": {"r²SCAN": 0.901, "LDA": 0.897, "PBE0": 0.9, "ωB97M-V": 0.901, "Hartree–Fock": 0.903, "MP2": 0.901, "CCSD(T)": 0.902, "ZBL": 0.948, "Kr–C": 0.882, "Molière": 1.03}, "formulas'_errors_in_%_of_r²SCAN's_area": {"ZBL": 5.2, "Kr–C": -2.1, "Molière": 14.5}, "nuclear_stopping": {"C on Bi": {"energy_in_the_laboratory_eV": 1057, "eV_Å²": {"r²SCAN": 97.9, "ZBL": 103.0}}, "Bi on C": {"energy_in_the_laboratory_eV": 18399, "eV_Å²": {"r²SCAN": 1700.0, "ZBL": 1790.0}}}}, {"energy_eV": 3000, "area_Å²": {"r²SCAN": 0.415, "LDA": 0.414, "PBE0": 0.415, "ωB97M-V": 0.415, "Hartree–Fock": 0.416, "MP2": 0.415, "CCSD(T)": 0.415, "ZBL": 0.443, "Kr–C": 0.414, "Molière": 0.454}, "formulas'_errors_in_%_of_r²SCAN's_area": {"ZBL": 6.6, "Kr–C": -0.2, "Molière": 9.3}, "nuclear_stopping": {"C on Bi": {"energy_in_the_laboratory_eV": 3172, "eV_Å²": {"r²SCAN": 135.0, "ZBL": 144.0}}, "Bi on C": {"energy_in_the_laboratory_eV": 55197, "eV_Å²": {"r²SCAN": 2360.0, "ZBL": 2510.0}}}}]}, "electronic_states": {"about": "In r²SCAN. The screening is the energy as a share of the bare nuclei's repulsion. The spin is the excess of electrons with one spin over those with the other, or 2S. Where S² is well over S(S + 1), the determinant mixes several spin states, and its spin needn't be the true ground state's. Other methods' spins are given where their lowest configuration's differs. A dipole is positive if the second atom's end is. The next configuration's energy is over the lowest's, and is given only where one that was run lies within 1 eV. It has to differ in its numbers of σ, π, δ or φ electrons, or of doubly filled orbitals.", "values": [{"distance_Å": 0.2, "screening": 0.22, "electrons": "33 σ, 36 π, 16 δ, 4 φ", "spin": 1, "S²": 0.76, "highest_filled_level_eV": -2.53, "dipole_D": 1.05, "next_configuration_eV": 0.88, "starts_tried": 8}, {"distance_Å": 0.25, "screening": 0.172, "electrons": "33 σ, 36 π, 16 δ, 4 φ", "spin": 1, "S²": 0.76, "highest_filled_level_eV": -2.57, "dipole_D": 1.38, "next_configuration_eV": 0.76, "starts_tried": 10}, {"distance_Å": 0.3, "screening": 0.135, "electrons": "33 σ, 36 π, 16 δ, 4 φ", "spin": 1, "S²": 0.75, "highest_filled_level_eV": -2.43, "dipole_D": 1.34, "next_configuration_eV": 1.0, "starts_tried": 8}, {"distance_Å": 0.35, "screening": 0.107, "electrons": "33 σ, 36 π, 16 δ, 4 φ", "spin": 1, "S²": 0.75, "highest_filled_level_eV": -2.47, "dipole_D": 2.41, "starts_tried": 8}, {"distance_Å": 0.4, "screening": 0.0862, "electrons": "33 σ, 36 π, 16 δ, 4 φ", "spin": 1, "S²": 0.75, "highest_filled_level_eV": -2.68, "dipole_D": 3.25, "starts_tried": 8}, {"distance_Å": 0.45, "screening": 0.0704, "electrons": "33 σ, 36 π, 16 δ, 4 φ", "spin": 1, "S²": 0.75, "highest_filled_level_eV": -2.91, "dipole_D": 3.42, "starts_tried": 6}, {"distance_Å": 0.5, "screening": 0.0579, "electrons": "33 σ, 36 π, 16 δ, 4 φ", "spin": 1, "S²": 0.75, "highest_filled_level_eV": -2.91, "dipole_D": 3.63, "starts_tried": 6}, {"distance_Å": 0.6, "screening": 0.0395, "electrons": "33 σ, 36 π, 16 δ, 4 φ", "spin": 1, "S²": 0.75, "highest_filled_level_eV": -2.61, "dipole_D": 3.89, "starts_tried": 8}, {"distance_Å": 0.7, "screening": 0.0272, "electrons": "33 σ, 36 π, 16 δ, 4 φ", "spin": 1, "S²": 0.75, "highest_filled_level_eV": -2.27, "dipole_D": 4.08, "starts_tried": 8}, {"distance_Å": 0.8, "screening": 0.019, "electrons": "33 σ, 36 π, 16 δ, 4 φ", "spin": 1, "S²": 0.75, "highest_filled_level_eV": -1.89, "dipole_D": -1.97, "next_configuration_eV": 0.36, "starts_tried": 8}, {"distance_Å": 0.9, "screening": 0.0134, "electrons": "33 σ, 36 π, 16 δ, 4 φ", "spin": 1, "S²": 0.75, "highest_filled_level_eV": -1.99, "dipole_D": -2.29, "next_configuration_eV": 0.55, "starts_tried": 8}, {"distance_Å": 1.0, "screening": 0.00942, "electrons": "33 σ, 36 π, 16 δ, 4 φ", "spin": 1, "S²": 0.75, "highest_filled_level_eV": -2.55, "dipole_D": -0.89, "starts_tried": 6}, {"distance_Å": 1.1, "screening": 0.00651, "electrons": "33 σ, 36 π, 16 δ, 4 φ", "spin": 1, "S²": 0.76, "highest_filled_level_eV": -3.34, "dipole_D": 0.32, "starts_tried": 6}, {"distance_Å": 1.2, "screening": 0.00434, "electrons": "33 σ, 36 π, 16 δ, 4 φ", "spin": 1, "S²": 0.76, "highest_filled_level_eV": -4.22, "dipole_D": 1.05, "starts_tried": 17}, {"distance_Å": 1.3, "screening": 0.0027, "electrons": "33 σ, 36 π, 16 δ, 4 φ", "spin": 1, "S²": 0.76, "highest_filled_level_eV": -5.03, "dipole_D": 1.44, "starts_tried": 15}, {"distance_Å": 1.4, "screening": 0.00149, "electrons": "33 σ, 36 π, 16 δ, 4 φ", "spin": 1, "S²": 0.76, "highest_filled_level_eV": -5.69, "dipole_D": 1.68, "starts_tried": 13}, {"distance_Å": 1.5, "screening": 0.000621, "electrons": "33 σ, 36 π, 16 δ, 4 φ", "spin": 1, "S²": 0.77, "highest_filled_level_eV": -6.2, "dipole_D": 1.87, "starts_tried": 14}, {"distance_Å": 1.6, "screening": 1.34e-05, "electrons": "33 σ, 36 π, 16 δ, 4 φ", "spin": 1, "S²": 0.78, "highest_filled_level_eV": -6.6, "dipole_D": 2.05, "starts_tried": 14}, {"distance_Å": 1.8, "screening": -0.000637, "electrons": "33 σ, 36 π, 16 δ, 4 φ", "spin": 1, "S²": 0.87, "highest_filled_level_eV": -6.27, "dipole_D": 2.33, "starts_tried": 18}, {"distance_Å": 2.0, "screening": -0.000831, "electrons": "33 σ, 36 π, 16 δ, 4 φ", "spin": 1, "S²": 1.28, "highest_filled_level_eV": -5.93, "dipole_D": 2.35, "next_configuration_eV": 0.53, "starts_tried": 22}]}, "convergence_with_the_basis": [{"distance_Å": 0.3, "r²SCAN_eV": {"double_zeta": 3250.0, "triple_zeta": 3236.9, "quadruple_zeta": 3235.3}, "triple_over_quadruple_in_%": 0.1}, {"distance_Å": 0.7, "r²SCAN_eV": {"double_zeta": 282.9, "triple_zeta": 278.2, "quadruple_zeta": 277.5}, "triple_over_quadruple_in_%": 0.3}, {"distance_Å": 1.2, "r²SCAN_eV": {"double_zeta": 26.67, "triple_zeta": 25.91, "quadruple_zeta": 25.81}, "triple_over_quadruple_in_%": 0.4}, {"distance_Å": 1.5, "r²SCAN_eV": {"double_zeta": 3.16, "triple_zeta": 2.97, "quadruple_zeta": 2.942}, "triple_over_quadruple_in_%": 1.0}], "against_VASP": {"about": "How close VASP's PAW files can come. These are other runs than those above: r²SCAN without spin and with Fermi smearing of 0.3 eV, for the pair and its atoms, so that both codes treat spin and occupations alike. The values are free energies. VASP had its PBE-made files, a cubic box of 11 Å and the stated cutoff. Its error is against PySCF with all electrons, and includes those of its frozen cores, its overlapping spheres, its cutoff and its box, and that of PySCF's basis. The box's reached 3.5% in tests with Cs, at 3 eV. VASP's error is given as a percentage only where the all-electron repulsion is over 3 eV. A null is a run that didn't converge or finish, as VASP's may not where its spheres overlap far.", "values": [{"distance_Å": 0.8, "all_electrons_eV": 168.0, "VASP_eV": {"C and Bi at 400 eV": 99.57, "C and Bi_d at 400 eV": 161.9, "C_h_GW and Bi_sv_GW at 900 eV": 155.0}, "error_in_%": {"C and Bi at 400 eV": -40.7, "C and Bi_d at 400 eV": -3.6, "C_h_GW and Bi_sv_GW at 900 eV": -7.7}}, {"distance_Å": 0.9, "all_electrons_eV": 104.6, "VASP_eV": {"C and Bi at 400 eV": 71.18, "C and Bi_d at 400 eV": 104.8, "C_h_GW and Bi_sv_GW at 900 eV": 101.2}, "error_in_%": {"C and Bi at 400 eV": -32.0, "C and Bi_d at 400 eV": 0.2, "C_h_GW and Bi_sv_GW at 900 eV": -3.3}}, {"distance_Å": 1.0, "all_electrons_eV": 65.71, "VASP_eV": {"C and Bi at 400 eV": 49.94, "C and Bi_d at 400 eV": 67.06, "C_h_GW and Bi_sv_GW at 900 eV": 65.74}, "error_in_%": {"C and Bi at 400 eV": -24.0, "C and Bi_d at 400 eV": 2.1, "C_h_GW and Bi_sv_GW at 900 eV": 0.0}}, {"distance_Å": 1.1, "all_electrons_eV": 40.69, "VASP_eV": {"C and Bi at 400 eV": 33.89, "C and Bi_d at 400 eV": 41.55, "C_h_GW and Bi_sv_GW at 900 eV": 41.43}, "error_in_%": {"C and Bi at 400 eV": -16.7, "C and Bi_d at 400 eV": 2.1, "C_h_GW and Bi_sv_GW at 900 eV": 1.8}}, {"distance_Å": 1.2, "all_electrons_eV": 24.18, "VASP_eV": {"C and Bi at 400 eV": 21.76, "C and Bi_d at 400 eV": 24.35, "C_h_GW and Bi_sv_GW at 900 eV": 24.73}, "error_in_%": {"C and Bi at 400 eV": -10.0, "C and Bi_d at 400 eV": 0.7, "C_h_GW and Bi_sv_GW at 900 eV": 2.3}}, {"distance_Å": 1.3, "all_electrons_eV": 13.22, "VASP_eV": {"C and Bi at 400 eV": 12.7, "C and Bi_d at 400 eV": 13.04, "C_h_GW and Bi_sv_GW at 900 eV": 13.5}, "error_in_%": {"C and Bi at 400 eV": -4.0, "C and Bi_d at 400 eV": -1.4, "C_h_GW and Bi_sv_GW at 900 eV": 2.1}}, {"distance_Å": 1.4, "all_electrons_eV": 6.023, "VASP_eV": {"C and Bi at 400 eV": 6.164, "C and Bi_d at 400 eV": 5.799, "C_h_GW and Bi_sv_GW at 900 eV": 6.152}, "error_in_%": {"C and Bi at 400 eV": 2.4, "C and Bi_d at 400 eV": -3.7, "C_h_GW and Bi_sv_GW at 900 eV": 2.1}}, {"distance_Å": 1.5, "all_electrons_eV": 1.39, "VASP_eV": {"C and Bi at 400 eV": 1.685, "C and Bi_d at 400 eV": 1.245, "C_h_GW and Bi_sv_GW at 900 eV": 1.456}}, {"distance_Å": 1.6, "all_electrons_eV": -1.492, "VASP_eV": {"C and Bi at 400 eV": -1.204, "C and Bi_d at 400 eV": -1.554, "C_h_GW and Bi_sv_GW at 900 eV": -1.452}}, {"distance_Å": 1.8, "all_electrons_eV": -4.156, "VASP_eV": {"C and Bi at 400 eV": -3.964, "C and Bi_d at 400 eV": -4.149, "C_h_GW and Bi_sv_GW at 900 eV": -4.136}}, {"distance_Å": 2.0, "all_electrons_eV": -4.77, "VASP_eV": {"C and Bi at 400 eV": -4.675, "C and Bi_d at 400 eV": -4.761, "C_h_GW and Bi_sv_GW at 900 eV": -4.763}}]}, "run_times": ["a free atom's levels in PySCF, in r²SCAN and then Hartree–Fock, to choose its frozen core, 2 runs (1 atoms): 2 to 11 s each on 16 vCPUs (AMD EPYC, Intel Xeon).", "all-electron runs of a free atom in PySCF: a search of its configurations in r²SCAN, and then LDA, PBE0, ωB97M-V, Hartree–Fock, MP2 and CCSD(T), 2 runs (1 atoms): 6 to 87 s each on 16 vCPUs (AMD EPYC).", "all-electron runs of the pair at each distance in PySCF: a search of its configurations in r²SCAN, and then LDA, PBE0, ωB97M-V, Hartree–Fock, MP2 and CCSD(T) (2 atoms): 1,918 s on 32 vCPUs (AMD EPYC).", "a search of the pair's configurations, in all-electron Hartree–Fock in PySCF (2 atoms): 934 s on 16 vCPUs (AMD EPYC).", "all-electron r²SCAN single points without spin in PySCF, of the pair and its atoms (2 atoms): 73 s on 16 vCPUs (AMD EPYC)."]}